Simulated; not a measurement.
{"formula": "BaZrSe2S", "space_group": "P4/mmm", "property": "Bader charges", "method": {"name": "r²SCAN+rVV10, with Bader's analysis of the density", "program": "our DFT code", "known_error": "In our tests on over 100 crystals, our DFT code's and VASP's mean charges of an element differed by 0.01 e in the median, and by about 0.3 e at most, in perchlorates, where our DFT code's match a calculation with all the electrons."}, "notes": ["A Bader charge is not an oxidation state: in a salt it's usually smaller, and in an alloy it also counts how the atoms share the space.", "Our own script averages the atoms' charges, and gives any maximum of the density on a bond between two like atoms of a non-metal or metalloid to those atoms."], "caution": "The crystal's structure or ground state is in some doubt; see the notes after the results.", "structure": {"cell": {"a": 5.265, "c": 4.97}, "sites": [["Ba", "1a", 0, 0, 0], ["Zr", "1d", 0.5, 0.5, 0.5], ["Se", "2e", 0, 0.5, 0.5], ["S", "1c", 0.5, 0.5, 0]], "relaxed_in": "r²SCAN+rVV10", "starting_structure": "a calculated one from the Alexandria database"}, "values": {"mean_charges_e": {"Ba": 1.56, "Zr": 2.12, "Se": -1.22, "S": -1.24}, "mean_basin_volumes_Å3": {"Ba": 29.0, "Zr": 12.5, "Se": 33.3, "S": 29.6}}, "ground_state": {"method": "r²SCAN+rVV10", "program": "our DFT code", "energy_above_hull_meV_per_atom": 75, "magnetic_order": "none"}, "notes_on_the_results": {"notes": ["The remaining notes are on the crystal's structure and ground state.", "In r²SCAN+rVV10, a gap as narrow as this crystal's is often half the real one, or less."]}, "run_times": {"this_property": ["Our DFT code, r²SCAN+rVV10 single point with Bader charges (5 atoms, 250 k-points): 11 s on 4 vCPUs (AMD EPYC)."]}}